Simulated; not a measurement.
{"formula": "Sc6PS2", "space_group": "C2/m", "property": "plasma frequency and Fermi velocity", "method": {"name": "r²SCAN", "program": "The DFT code and BoltzTraP2 26.3.1", "known_error": "In our tests on 28 metals, its plasma frequencies missed the measured ones by 13% in the median and were mostly too high, most of all in the magnets Fe and FeSn, at 1.7 and 2.6 times the measured."}, "notes": ["BoltzTraP2 interpolated the bands from 314 irreducible k-points. The sums over the Fermi surface are at 300 K, without spin–orbit coupling. The plasma frequency is Drude's, unscreened. All electrons are taken to have one mean free path λ, which isn't calculated. Correlations that make electrons heavier are left out.", "These are the figures of the magnetic order that is given, and can change much with that order.", "The remaining notes are on the crystal's structure and ground state.", "r²SCAN can give a metal moments that are too large, or that the real one lacks, and can choose the wrong order."], "values": {"plasma_frequency_eV": 2.06, "rms_fermi_velocity_1e5_m_per_s": 2.41, "resistivity_times_mean_free_path_1e-16_ohm_m2": 29.4, "lowest_plasma_frequency_eV": 1.88, "highest_plasma_frequency_eV": 2.27, "resistivity_times_mean_free_path_along_best_axis_1e-16_ohm_m2": 24.5, "resistivity_times_mean_free_path_along_worst_axis_1e-16_ohm_m2": 34.1}, "structure": {"cell": {"a": 13.088, "b": 3.565, "c": 8.45, "beta": 104.98}, "sites": [["Sc", "4i", 0.0223, 0, 0.3109], ["Sc", "4i", 0.3115, 0, 0.3559], ["Sc", "4i", 0.3567, 0, 0.9768], ["P", "2a", 0, 0, 0], ["S", "4i", 0.3324, 0, 0.6646]], "relaxed_in": "r²SCAN", "starting_structure": "a calculated one from the Alexandria database"}, "ground_state": {"method": "r²SCAN", "program": "dft", "energy_above_hull_meV_per_atom": 73, "magnetic_order": "antiferromagnetic"}, "notes_on_the_results": {"notes": ["The plasma frequency is 2.27 eV at 3° from [10−1], 1.99 along b and 1.88 at 25° from the normal to the ab plane, with a root mean square of 2.06. On their own k-mesh, these sums have 0.59 states per eV and atom at the Fermi level.", "The resistivity times λ is 24.5 × 10⁻¹⁶ Ω m² along [10−1], 31.4 along b and 34.1 at 26° from [101], with a harmonic mean of 29.4."]}, "run_times": {"this_property": ["r²SCAN single point with band energies, 3 runs (9 atoms, 480 k-points, spin-polarised): from 60 s (bands at 138 k-points) to 86 s (bands at 314 k-points) on 16 vCPUs (AMD EPYC), summing to 3.7 min.", "BoltzTraP2, band interpolation and Boltzmann transport, 2 runs (9 atoms, 12 bands): 4 s (138 irreducible k-points) and 4 s (314 irreducible k-points) on 4 vCPUs (Intel Xeon).", "Together these used 60 vCPU-minutes."]}}